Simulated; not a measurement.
{"formula": "Ba2In2O5", "space_group": "Pmm2", "property": "surface energy and band edges", "of": {"face": "(0 1 0)", "termination": "half a plane of InO2, with Ba at 1.88 Å beneath it as cut"}, "method": {"name": "r²SCAN on a slab, with HSE06 for the band edges that are marked so", "program": "dft", "known_error": "In our tests on ten faces, ionisation energies were on average 0.4 eV off in HSE06 and 0.8 in r²SCAN, and up to 1.1 and 1.7 too low (MgO), and seven faces' affinities 0.3 and 0.4 eV off on average, and up to 0.9 and 1.2; the surface energy is untested."}, "notes": ["The cut leaves half of one plane on each side, and a face that ends in a whole plane can have very different values.", "The cut breaks 22.8 Ba–O (2.79 to 2.85 Å) and 11.4 In–O (2.13 to 2.36 Å) bonds per nm², for the two new faces together.", "The slab is bare and stoichiometric. A learned potential (PET-OMat) chose its cut and starting positions, from which r²SCAN relaxed it, with its middle held. A reconstruction may have been missed.", "The remaining notes are on the crystal's structure and ground state.", "The gap of an oxide of Zn, Cd, In or tetravalent Sn in r²SCAN is often half the real one."], "caution": "The crystal's structure or ground state is in some doubt; see the notes after the results.", "values": {"surface_energy_J_per_m2": 1.26, "ionisation_energy_eV": 5.42, "electron_affinity_eV": 4.52, "ionisation_energy_hse06_eV": 5.92, "electron_affinity_hse06_eV": 4.26, "gap_at_face_eV": 0.91, "tensile_surface_stress_averaged_over_directions_N_per_m": 1.8, "outer_atoms_move_out_from_slab_middle_A": {"In": -0.17, "O": {"least": -0.26, "greatest": -0.02}}}, "structure": {"cell": {"a": 4.12, "b": 8.627, "c": 4.253}, "sites": [["Ba", "2g", 0, 0.2176, 0], ["In", "1c", 0.5, 0, 0.4905], ["In", "1d", 0.5, 0.5, 0.5727], ["O", "1a", 0, 0, 0.5058], ["O", "1b", 0, 0.5, 0.7631], ["O", "1c", 0.5, 0, 0.9905], ["O", "2h", 0.5, 0.2723, 0.4477]], "relaxed_in": "r²SCAN", "starting_structure": "a calculated one from the Alexandria database", "slab": {"atoms": 54, "thickness_A": 25.9, "surface_cell": {"a": 4.12, "b": 8.51, "gamma": 90.0}}}, "ground_state": {"method": "r²SCAN", "program": "dft", "energy_above_hull_meV_per_atom": 60, "magnetic_order": "none"}, "notes_on_the_results": {"notes": ["Another cut of this face gives 1.28 J/m².", "The remaining notes are on the crystal's structure and ground state.", "Another structure of this formula, one from the Materials Project in space group Ima2, lies 59 meV per atom below the crystal."]}, "run_times": {"this_property": ["The learned potential PET-OMat, first guess at the structure, which DFT may not use (9 atoms): 7 s on 4 vCPUs (AMD EPYC).", "The learned potential PET-OMat, screening and relaxations of candidate slabs, 6 runs (at most 128 atoms): from 28 s (1 face) to 5.8 min (12 faces) on 16 vCPUs, summing to 12 min.", "r²SCAN single point, 30 runs: from 19 s (9 atoms, 1,404 k-points) to 9.4 min (90 atoms, 42 k-points, cell with vacuum) on 16 vCPUs, summing to 69 min.", "r²SCAN single point, 12 runs: from 14 s (9 atoms, 90 k-points) to 70 s (36 atoms, 15 k-points, cell with vacuum) on 4 vCPUs (Intel Xeon), summing to 6.5 min.", "r²SCAN relaxation in a fixed cell, 10 runs (cell with vacuum): from 21 s (36 atoms, 8 k-points, 9 steps) to 10 min (90 atoms, 20 k-points, 11 steps) on 16 vCPUs, summing to 22 min.", "r²SCAN single point with band energies, 2 runs (28 k-points, bands at 26 k-points, cell with vacuum): 2.0 min (45 atoms) and 2.7 min (54 atoms) on 16 vCPUs (Intel Xeon).", "r²SCAN single point with band energies, 2 runs (9 atoms, bands at 1 k-point): 12 s (75 k-points) and 18 s (120 k-points) on 4 vCPUs (Intel Xeon).", "HSE06 single point with band energies (9 atoms, 120 k-points, bands at 1 k-point): 27 s on 16 vCPUs (Intel Xeon).", "HSE06 single point, 3 runs (cell with vacuum): from 30 s (27 atoms, 8 k-points) to 1.9 min (36 atoms, 15 k-points) on 16 vCPUs, summing to 4.1 min.", "Together these used 30 vCPU-hours.", "These runs were for 10 cuts of its faces together."]}}